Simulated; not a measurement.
{"formula": "AgSb2Te3", "space_group": "Immm", "property": "electric field gradients and quadrupole couplings", "method": {"name": "r²SCAN+rVV10", "program": "dft", "known_error": "In our tests on 74 crystals, 83 quadrupole couplings of various elements lay typically 10% from the measured ones, and within 25% four times in five, though small ones can be far off."}, "notes": ["The gradients are for atoms at rest. Vzz is the tensor's principal value of largest size. A coupling is the size of eQVzz/h, for the isotope's tabulated quadrupole moment Q (Stone, IAEA, INDC(NDS)-0833, 2021). A site's number counts its element's sites in the structure's order.", "Spin–orbit coupling is left out, which can move the gradients at and beside Sb and Te. In our tests it moved some heavy elements' by next to nothing, and Bi's in Bi₂Se₃ by over half."], "caution": "Some of these results are doubtful; see the notes after them.", "structure": {"cell": {"a": 4.357, "b": 6.196, "c": 12.819}, "sites": [["Ag", "2a", 0, 0, 0], ["Sb", "4i", 0, 0, 0.3308], ["Te", "2d", 0.5, 0, 0.5], ["Te", "4j", 0.5, 0, 0.1617]], "relaxed_in": "r²SCAN+rVV10", "starting_structure": "a calculated one from the Alexandria database"}, "values": {"sites": {"Ag": {"Vzz_1e21_V_per_m2": -0.99, "asymmetry": 0.67}, "Sb": {"Vzz_1e21_V_per_m2": -14.7, "asymmetry": 0.02, "Vzz_axis": "along b (towards a neighbouring Te)", "isotope": "121Sb", "quadrupole_coupling_size_MHz": 193, "highest_NQR_line_MHz": 58.0}, "Te1": {"Vzz_1e21_V_per_m2": -23.7, "asymmetry": 0.04}, "Te2": {"Vzz_1e21_V_per_m2": 10.3, "asymmetry": 0.04}}}, "ground_state": {"method": "r²SCAN+rVV10", "program": "dft", "energy_above_hull_meV_per_atom": 61, "magnetic_order": "none"}, "notes_on_the_results": {"notes": ["By Löwdin's projections, Sb's p orbital along the axis of Vzz holds 1.06 electrons, and the two across it 0.93 each on average. These counts move charge from anions to cations, so they compare only between sites with like neighbours, and to about 0.03 electron. In our tests an imbalance of under 0.2 electron followed the gradient poorly.", "At Ag, Te1 and Te2, a coarser mesh of k-points may change the gradient by up to a quarter, or by 0.04 × 10²¹ V/m² where it is small."]}, "run_times": {"this_property": ["r²SCAN+rVV10 single point with electric field gradients, 2 runs (6 atoms): 11 s (1,125 k-points) and 23 s (2,560 k-points) on 16 vCPUs (AMD EPYC).", "r²SCAN+rVV10 single point (6 atoms, 540 k-points): 30 s on 4 vCPUs (AMD EPYC).", "Together these used 11 vCPU-minutes."]}}